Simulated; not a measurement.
{"formula": "SrCa2SnSe4", "space_group": "P2/m", "property": "large polarons", "method": {"name": "r²SCAN+rVV10, by Fröhlich's model and Feynman's solution of it, from the band masses, the Born charges and the vibrations at Γ, with the response to a field in r²SCAN", "program": "dft", "known_error": "In our tests on six simple semiconductors and halides, the electrons' coupling lay within 20% of the value that follows from measurements in five (listed by Devreese, arXiv:cond-mat/0004497) and was half of it in CuCl (whose measured phonon we took from memory), and holes, edges of d or f bands and compounds of Pb, Bi or Po weren't tested."}, "notes": ["Spin–orbit coupling is left out. Where an edge is made of the levels of Sn or Se, other than s levels, it can change that carrier's mass severalfold, and the other values change with the mass.", "Masses are in electron masses, at the polar phonons' energy from each band edge, and α is the Fröhlich coupling. The model leaves out short-range forces, which can trap a carrier whatever its α.", "Here k is in the reciprocal vectors of the cell that is given.", "The remaining notes are on the crystal's structure and ground state.", "The gap in r²SCAN+rVV10 is typically 20 to 30% too narrow, by our tests."], "caution": "Some of these results are doubtful; see the notes after them.", "values": {"electron_frohlich_coupling": null, "electron_polaron_binding_meV": null, "electron_polaron_mass_m_e": null, "hole_frohlich_coupling": 2.64, "hole_polaron_binding_meV": 59, "hole_polaron_mass_m_e": 1.3, "mean_longitudinal_polar_phonon_meV": 21}, "structure": {"cell": {"a": 7.366, "b": 4.256, "c": 7.42, "beta": 109.37}, "sites": [["Sr", "1a", 0, 0, 0], ["Ca", "1f", 0, 0.5, 0.5], ["Ca", "1g", 0.5, 0, 0.5], ["Sn", "1e", 0.5, 0.5, 0], ["Se", "2m", 0.2496, 0, 0.7401], ["Se", "2n", 0.2567, 0.5, 0.2617]], "relaxed_in": "r²SCAN+rVV10", "starting_structure": "a calculated one from the Alexandria database"}, "ground_state": {"method": "r²SCAN+rVV10", "program": "dft", "energy_above_hull_meV_per_atom": 42, "magnetic_order": "none"}, "notes_on_the_results": {"notes": ["ε∞ is 6.64 and ε₀ is 27.2, and 1/ε∞ − 1/ε₀, as a mean over directions, is 0.112. The longitudinal polar modes that screen most lie between 11 and 31 meV.", "Electrons, at the zone-boundary point k = (0.5, 0, 0): the conductivity mass is 0.32, and α uses ⟨√m⟩² = 0.35. Summed over the polar modes, α is 1.70, and with a mean phonon of 22 meV the length √(ħ/2mω) is 22.3 Å. The polaron is bound by 37.8 meV, and its mass is 0.46. With the band's anisotropy, the coupling is taken to add to the polaron's mass as α = 1.96 would in a round band. By direction and band, the masses run from about 0.20 to 1.0 or more, so one mass stands for them only roughly. None of these numbers for the electrons counts as a value, since in r²SCAN+rVV10 another valley at Γ, or a flat stretch of the band, lies within 0.05 eV of their edge, and the model leaves that out.", "Holes, at the zone-boundary point k = (0, 0, 0.5): the conductivity mass is 0.67, and α uses ⟨√m⟩² = 0.82. Summed over the polar modes, α is 2.64, and with a mean phonon of 21 meV the length √(ħ/2mω) is 14.8 Å. The polaron is bound by 58.6 meV, and its mass is 1.3. With the band's anisotropy, the coupling is taken to add to the polaron's mass as α = 3.23 would in a round band. By direction and band, the masses run from about 0.32 to 2.7 or more, so one mass stands for them only roughly."]}, "run_times": {"this_property": ["r²SCAN+rVV10 finite-difference Γ-point phonons with their ground state (8 atoms, 80 k-points): 97 s on 16 vCPUs (Intel Xeon).", "r²SCAN DFPT permittivity and Born charges with their ground state (8 atoms, 80 k-points, further k-points of its own for the field's response): 57 s on 16 vCPUs (AMD EPYC).", "r²SCAN+rVV10 single point with band energies, 2 runs (8 atoms, 48 k-points, bands at 105 k-points): 5 to 6 s each on 16 vCPUs (AMD EPYC).", "r²SCAN+rVV10 single point with band energies, 4 runs (8 atoms, 48 k-points): from 6 s (bands at 16 k-points) to 16 s (bands at 35 k-points) on 4 vCPUs, summing to 45 s.", "Together these used 47 vCPU-minutes."]}}